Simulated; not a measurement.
{"formula": "LaTi2Al20", "space_group": "Fd-3m", "property": "pair of antisites", "of": {"defect": "Al and Ti on each other's sites", "charge": 0}, "method": {"name": "r²SCAN supercell, relaxed in a fixed cell", "program": "dft", "known_error": "It wasn't checked against measurement; in our tests larger cells changed it by up to 0.52 eV, and may change it by more where the two atoms aren't neighbours or leave their sites."}, "notes": ["Two nearby atoms of unlike elements, from among Al, La and Ti, were exchanged in a supercell of 92 atoms that repeats every 10.4 Å, and all atoms were relaxed in the fixed cell.", "An element's sites are numbered in the order in which the structure lists them."], "structure": {"origin_choice": 2, "cell": {"a": 14.653}, "sites": [["La", "8a", 0.125, 0.125, 0.125], ["Ti", "16d", 0.5, 0.5, 0.5], ["Al", "16c", 0, 0, 0], ["Al", "48f", 0.4873, 0.125, 0.125], ["Al", "96g", 0.0589, 0.0589, 0.3262]], "relaxed_in": "r²SCAN", "starting_structure": "a measured one from the Crystallography Open Database"}, "values": {"energy_to_exchange_two_nearby_atoms_eV": 2.4}, "ground_state": {"method": "r²SCAN", "program": "dft", "energy_above_hull_meV_per_atom": 0, "magnetic_order": "none"}, "notes_on_the_results": {"notes": ["The cheapest pair is Al1–Ti (5.18 Å), whose exchange takes 2.40 eV.", "The mean distance to the atoms that were nearest to each site goes from 3.14 to 3.10 Å with Ti on Al1's site (2 La and 12 Al, which end at 3.07 to 3.23 Å) and from 2.71 to 2.71 Å with Al on Ti's site (12 Al, which end at 2.59 to 2.83 Å).", "The exchanged atoms' moments: Ti +1.1 μB, against +0.0 on its own site. Each is counted in a sphere whose size follows the atom's shortest bond, so part of a change can come from that. It has a moment of 1.45 μB.", "A learned potential (PET-OMat) gave DFT its first guesses, and looked for other minima only for other pairs. Also relaxed: Al1–La (3.17 Å), 0.03 eV higher; Al3–Ti (2.82 Å), 0.28 eV higher; Al2–Ti (2.60 Å), 0.36 eV higher. Part of that comparison is only on the relaxation's coarser k-points. Further pairs were relaxed only with that potential, which puts Al2–La (5.44 Å), Al2–La (5.31 Å) and La–Ti (6.07 Å) higher, though it can misrank them, but can't rule out Al3–La (3.25 Å)."]}, "run_times": {"this_property": ["The learned potential PET-OMat, relaxations of a supercell with an antisite pair (92 atoms, 8 defect positions): 69 s on 16 vCPUs (AMD EPYC).", "r²SCAN relaxation in a fixed cell, 6 runs (92 atoms, 18 k-points): from 22 s (4 steps) to 67 s (spin-polarised, 4 steps) on 16 vCPUs (AMD EPYC), summing to 4.9 min.", "r²SCAN single point, 9 runs: from 18 s (46 atoms, 192 k-points) to 3.0 min (92 atoms, 96 k-points, spin-polarised) on 16 vCPUs (AMD EPYC), summing to 13 min.", "r²SCAN single point (46 atoms, 36 k-points): 24 s on 4 vCPUs (AMD EPYC).", "Together these used 5.0 vCPU-hours.", "Its runs, timed or not, include those on the perfect crystal."]}}